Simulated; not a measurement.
{"fragment": "CH3CCH", "formula": "C3H4", "face": "Mo(111)", "about": "Part of a network of reactions for the thermal atomic layer deposition of Mo on itself. The slab was cut from the crystal at rev-vdW-DF2's lattice (a = 3.149 Å), and is 9.7 Å thick, with its lowest 50% of atoms held. In rev-vdW-DF2 its surface energy is 8% above that of the lowest face that was tried, (110). In rev-vdW-DF2's tests of this slab with Cl, CO and an adatom, a finer k-mesh than the energies' moved an energy of adsorption by up to 0.03 eV (1.5%), a wider cell (where the site was the same) by 0.010 eV (0.6%), and more held layers by 0.06 eV (3.7%), where the percentages are of those energies' mean size.", "method": "Plane-wave PAW DFT. rev-vdW-DF2 made the structures and vibrations, from starts that learned potentials proposed, and r²SCAN+rVV10, optB88-vdW and RPBE are single points on those structures. optB88-vdW is close kin to rev-vdW-DF2, so their agreement shows little, and RPBE has no dispersion, so it binds large fragments too weakly. A star marks what is adsorbed. Each fragment is alone in its cell on a clean face, where a film that grows is crowded and rough. Energies are electronic, with no zero-point energy unless they say so. The slab is Mo84, with its lowest 42 atoms held, in a cell of 1.20 nm² by 25 Å, with a dipole correction. Its k-mesh is 2×2 shifted for structures and 3×3 shifted for energies, which are extrapolated from a Gaussian smearing of 0.2 eV. Each energy had a search for lower electronic states. rev-vdW-DF2's also tested for a magnet, and the other methods have spin only where it found one. Free molecules and solids were relaxed in rev-vdW-DF2 too, in cells and meshes of their own, and each method has one cutoff for them and the slab. Atoms count as bonded within 1.22 times the sum of their covalent radii plus 0.1 Å, and hollows of different stacking aren't told apart. Wavenumbers are with the slab held still, so by the reduced mass the stretch of a bond to one of its atoms is too low, by up to about half where that atom is much the lighter.", "search": "The learned potential PET-MAD relaxed 112 starts, which were made by docking it at random sites. It then tried 64 changes to the lowest. Another learned potential relaxed 144 more starts. DFT relaxed 2 of the proposed structures.", "known_errors": ["Against 9 binding energies of H, O and small molecules on Ru, Rh and Ir, derived from measurements, the mean absolute error was 0.33 eV (29% of the mean size) in rev-vdW-DF2, 0.49 (43%) in r²SCAN+rVV10, 0.33 (29%) in optB88-vdW and 0.29 (25%) in RPBE. In rev-vdW-DF2, all of them were too strong. RPBE's error is mostly that of NH₃ and two alkanes, which it binds too weakly or not at all. In rev-vdW-DF2, 7 differences between them of over 0.2 eV (0.61 on average) were 25% off, and 100% had the right sign. So rev-vdW-DF2 missed our pass mark (0.2 eV and 25%, with differences under 50% off and 85% right in sign). Trends between faces are barely tested. No measured case had a halogen, a precursor or a large ligand, or was on Mo or a compound.", "A random 75 early fragments were searched again, about three times as hard and from another seed. In rev-vdW-DF2 that found a state over 0.1 eV lower (3% of a mean formation energy) in 6 of them, by at most 0.8 eV. The larger ones among them had had about 50 to 65 starts on PET-MAD, where later ones have 112."], "adsorption_energy_eV": {"reaction": "CH3CCH(g) → CH3CCH*", "rev-vdW-DF2": -3.19, "r²SCAN+rVV10": -3.5, "optB88-vdW": -2.95, "RPBE": -2.04, "range": "1.46 eV, 50% of their mean size (0.55 eV without RPBE)", "signs": "agree"}, "formation_energy_eV": {"reaction": "3 CH4(g) → CH3CCH* + 4 H2(g)", "rev-vdW-DF2": 1.64, "r²SCAN+rVV10": 1.81, "optB88-vdW": 1.82, "RPBE": 2.93, "range": "1.29 eV, 63% of their mean size (0.18 eV without RPBE)", "signs": "agree"}, "desorption": {"about": "Whole, by detailed balance with an ideal gas, assuming that every collision sticks with no barrier, on 15 sites a nm². It may react sooner. The adsorbate's atoms vibrate harmonically on a rigid slab, with imaginary modes and those under 50 cm⁻¹ raised to that, which understates the entropy of what is loosely bound.", "°C": [200, 300, 400], "rev-vdW-DF2_zero_point_change_on_adsorbing_eV": -0.01, "free_energy_of_adsorption_at_10_Pa_eV": {"rev-vdW-DF2": [-1.92, -1.65, -1.38], "r²SCAN+rVV10": [-2.23, -1.96, -1.69], "optB88-vdW": [-1.68, -1.41, -1.14], "RPBE": [-0.77, -0.5, -0.23]}, "log10_rate_constant_per_s": {"rev-vdW-DF2": [-16.4, -10.5, -6.3], "r²SCAN+rVV10": [-19.7, -13.2, -8.6], "optB88-vdW": [-13.8, -8.4, -4.5], "RPBE": [-4.1, -0.3, 2.3], "range": [15.6, 12.9, 10.9], "range_without_RPBE": [5.9, 4.8, 4.1]}}, "in_rev-vdW-DF2": {"bonded": "C to 4 Mo (×2); C to 1 Mo", "bonds_to_the_slab_Å": {"C1–Mo(s)": [2.23, 2.24, 2.27, 2.43], "C3–Mo(s)": [2.26, 2.28, 2.33, 2.5], "C4–Mo(s)": [2.61]}, "own_bonds_Å": {"C1–H2": 1.13, "C1–C3": 1.48, "C3–C4": 1.54, "C4–H5": 1.1, "C4–H6": 1.12, "C4–H7": 1.1}, "bader_charge_e": -1.37, "bader_charges_e": {"C1": -0.72, "H2": -0.02, "C3": -0.61, "C4": -0.05, "H5": 0.02, "H6": -0.04, "H7": 0.05}, "work_function_eV": {"clean": 4.27, "with_it": 3.94}, "d_band_centre_of_the_bonded_atoms_when_clean_eV": -0.16, "largest_move_of_a_slab_atom_Å": 0.1, "wavenumbers_cm-1": "126 184 210 287 342 362 402 574 689 814 922 977 1049 1094 1335 1361 1450 2593 2718 2911 2964", "poses_and_their_eV_above_it_on_the_structures_mesh": [["C to 4 Mo (×2); C to 1 Mo", 0.0], ["C to 4 Mo; H to 1 Mo; C to 3 Mo", 0.14]], "structure_Å": "C1 0.00 0.00 0.65; H2 -0.26 -0.63 1.56; C3 1.39 0.50 0.75; C4 2.09 0.16 2.07; H5 1.77 -0.80 2.50; H6 3.21 0.18 2.04; H7 1.88 0.96 2.80; Mo(s) 0.88 -0.27 -1.39; Mo(s) -1.76 0.29 -0.69; Mo(s) -0.81 -2.20 0.02; Mo(s) 0.01 2.18 0.03; Mo(s) 2.58 1.79 -0.68; Mo(s) 3.40 -0.80 0.03"}, "run_times": ["a search for a fragment's poses with the learned potential PET-MAD (91 atoms): 499 s on 16 vCPUs (AMD EPYC).", "relaxations with a learned potential, and not DFT (91 atoms): 17 s on one shared H100.", "rev-vdW-DF2 relaxation of a slab, 3 runs (84 to 91 atoms): 71 to 323 s each on 16 vCPUs (AMD EPYC, Intel Xeon).", "rev-vdW-DF2 single point on a slab, with a search for lower electronic states, 3 runs (84 to 91 atoms): 55 to 929 s each on 16 vCPUs (AMD EPYC, Intel Xeon).", "r²SCAN+rVV10 single point on a slab, with a search for lower electronic states, 2 runs (84 to 91 atoms): 183 to 614 s each on 16 vCPUs (AMD EPYC, Intel Xeon).", "optB88-vdW single point on a slab, with a search for lower electronic states, 2 runs (84 to 91 atoms): 81 to 93 s each on 16 vCPUs (AMD EPYC, Intel Xeon).", "RPBE single point on a slab, with a search for lower electronic states, 2 runs (84 to 91 atoms): 59 to 168 s each on 16 vCPUs (AMD EPYC, Intel Xeon).", "rev-vdW-DF2 force constants of an adsorbate by finite differences in the DFT code, 2 runs (91 atoms): 396 to 1,125 s each on 16 vCPUs (AMD EPYC, Intel Xeon)."]}